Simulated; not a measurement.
{"material": "Ni(111) on B-ended MgB₂(0001) (aluminium diboride structure)", "family": "metal films on ceramics with which they would react", "design": {"metal": "Ni(111)", "substrate": "MgB2(0001):B"}, "interface": "Ni(111) on B-ended MgB₂(0001) (aluminium diboride structure)", "metal_structure": "fcc", "model": "A clean film on a clean face, at 0 K. It is strained to a common cell with at least six of its atoms to a layer, and never to a smaller one or a multiple of that, even where the two lattices match, so it usually meets the face at many different sites. The work of adhesion is the work to part them, or twice the metal's surface energy if that is less. The contact angle follows from it by the Young–Dupré equation.", "method": "r²SCAN+rVV10 with PAW at 450 eV, in the DFT code. The learned potential PET-MAD searched for the face's reconstruction and the film's placing, and DFT relaxed the lowest that it found, with the ceramic's lower half held and the film's outer layers rigid. There is no dipole correction. Each material's crystal and surface energy, and an insulator's band edges, were calculated once beforehand, and aren't among this design's timed runs.", "check_against_measurements": {"summary": "This method failed its check. On 45 pairs that would react, changes in the work of adhesion were 1.3 J/m² from those of liquid drops, mostly read at second hand, where 0.45 was allowed and predicting none gives 0.94. Under half of the large changes had the right sign. The drops' works were divided by 0.78, for temperature. A real drop lies on the products of its reaction, while this film lies on the unreacted crystal. The angle was not scored, and the height and any barrier are unchecked.", "properties": {}}, "warnings": ["This face's ending names its highest atoms, or an ionic crystal's highest cation, which needn't make up its whole outer plane.", "The pair was screened for reactions by a potential with no spin, which can miss this metal's."], "work_of_adhesion_J_per_m2": 4.94, "work_to_part_J_per_m2": 5.12, "work_to_part_before_sides_relax_J_per_m2": 5.43, "work_to_part_by_PET_MAD_J_per_m2": 5.01, "given_back_as_sides_relax_J_per_m2": {"film": 0.14, "ceramic": 0.17}, "contact_angle_degrees": 0, "metal_surface_energy_J_per_m2": 2.47, "ceramic_surface_energy_mean_of_both_faces_J_per_m2": 2.31, "first_layer_above_highest_ceramic_atom_angstrom": 1.64, "first_layer_to_nearest_ceramic_atom": {"Ni–Mg": {"least_angstrom": 3.26, "mean_angstrom": 3.69, "film_atoms": 14, "film_atoms_near_the_least": 5, "near_means_within_angstrom": 0.35}, "Ni–B": {"least_angstrom": 1.94, "mean_angstrom": 2.02, "film_atoms": 14, "film_atoms_near_the_least": 14, "near_means_within_angstrom": 0.35}}, "in_the_top_angstrom_of_a_cell_of_the_bare_face": "2 B", "area_angstrom2": 73.3, "film_principal_strains": [0.0564, -0.0469], "angle_as_laid_between_film_shortest_in_plane_bond_and_face_shortest_repeat_degrees": 8.9, "k_mesh": [3, 3, 1], "crystals": ["MgB₂ is indexed in P6/mmm, with a = 3.067 Å, c = 3.504 Å, as DFT relaxed it. It started from the Crystallography Open Database's entry 1000026, which PET-MAD relaxed first."], "structure_relaxed_by_PET_MAD": {"cell_angstrom": [[-7.669, 2.657, 0.0], [-4.601, -7.97, 0.0], [0.0, 0.0, 27.324]], "elements": ["Mg", "Mg", "Mg", "Mg", "Mg", "Mg", "Mg", "Mg", "Mg", "B", "B", "B", "B", "B", "B", "B", "B", "B", "B", "B", "B", "B", "B", "B", "B", "B", "B", "Mg", "Mg", "Mg", "Mg", "Mg", "Mg", "Mg", "Mg", "Mg", "B", "B", "B", "B", "B", "B", "B", "B", "B", "B", "B", "B", "B", "B", "B", "B", "B", "B", "Mg", "Mg", "Mg", "Mg", "Mg", "Mg", "Mg", "Mg", "Mg", "B", "B", "B", "B", "B", "B", "B", "B", "B", "B", "B", "B", "B", "B", "B", "B", "B", "B", "Ni", "Ni", "Ni", "Ni", "Ni", "Ni", "Ni", "Ni", "Ni", "Ni", "Ni", "Ni", "Ni", "Ni", "Ni", "Ni", "Ni", "Ni", "Ni", "Ni", "Ni", "Ni", "Ni", "Ni", "Ni", "Ni", "Ni", "Ni", "Ni", "Ni", "Ni", "Ni", "Ni", "Ni", "Ni", "Ni", "Ni", "Ni", "Ni", "Ni", "Ni", "Ni", "Ni", "Ni", "Ni", "Ni", "Ni", "Ni", "Ni", "Ni", "Ni", "Ni", "Ni", "Ni", "Ni", "Ni"], "positions_angstrom": [[-3.067, -5.312, 5.5], [-6.134, -5.312, 5.5], [-9.202, -5.312, 5.5], [-1.533, -2.655, 5.5], [-4.601, -2.655, 5.5], [-7.668, -2.655, 5.5], [-4.601, -7.968, 5.5], [-3.067, 0.001, 5.5], [-6.134, 0.001, 5.5], [-6.137, -3.54, 7.184], [-9.204, -3.54, 7.184], [-4.603, -6.196, 7.184], [-4.603, -0.883, 7.184], [-7.671, -0.883, 7.184], [-3.069, -3.54, 7.184], [-7.671, -6.196, 7.184], [-6.137, 1.774, 7.184], [-1.536, -0.883, 7.184], [-4.599, -4.428, 7.185], [-7.666, -4.428, 7.185], [-10.734, -4.428, 7.185], [-3.065, -1.772, 7.185], [-6.132, -1.772, 7.185], [-9.2, -1.772, 7.185], [-6.132, -7.085, 7.185], [-4.599, 0.885, 7.185], [-7.666, 0.885, 7.185], [-3.068, -5.313, 8.928], [-6.135, -5.313, 8.928], [-9.202, -5.313, 8.928], [-1.534, -2.656, 8.928], [-4.601, -2.656, 8.928], [-7.669, -2.656, 8.928], [0.0, 0.0, 8.928], [-3.068, 0.0, 8.928], [-6.135, 0.0, 8.928], [-6.135, -3.545, 10.637], [-9.202, -3.544, 10.629], [-4.602, -6.206, 10.634], [-4.598, -0.888, 10.64], [-7.668, -0.885, 10.641], [-3.067, -3.545, 10.636], [-7.663, -6.203, 10.633], [-6.132, 1.766, 10.636], [-1.532, -0.892, 10.647], [-4.603, -4.431, 10.634], [-7.664, -4.428, 10.633], [-10.733, -4.433, 10.628], [-3.066, -1.776, 10.639], [-6.132, -1.773, 10.646], [-9.202, -1.774, 10.636], [-6.131, -7.089, 10.636], [-4.597, 0.88, 10.635], [-7.666, 0.877, 10.641], [-10.742, -2.672, 12.343], [-6.133, -5.319, 12.344], [-9.189, -5.308, 12.34], [-9.204, -0.029, 12.36], [-4.591, -2.67, 12.34], [-7.689, -2.649, 12.345], [-12.245, -5.332, 12.345], [-3.068, 0.001, 12.341], [-6.126, 0.015, 12.357], [-6.107, -3.497, 14.2], [-9.206, -3.516, 14.107], [-4.586, -6.249, 14.068], [-4.642, -0.881, 14.164], [-7.644, -0.972, 14.203], [-3.161, -3.572, 14.096], [-7.638, -6.127, 14.052], [-6.062, 1.717, 14.139], [-1.535, -0.906, 13.891], [-4.622, -4.516, 14.054], [-7.681, -4.392, 14.066], [-10.735, -4.474, 14.113], [-3.007, -1.796, 14.169], [-6.118, -1.766, 13.89], [-9.262, -1.734, 14.152], [-6.156, -7.146, 14.194], [-4.497, 0.895, 14.094], [-7.679, 0.953, 14.207], [-8.409, -2.515, 15.817], [-10.762, -2.937, 15.488], [-11.518, -5.535, 15.818], [-7.67, -0.023, 15.969], [-12.278, -1.077, 15.876], [-13.02, -3.625, 15.919], [-13.797, -6.107, 15.834], [-9.942, -0.545, 15.838], [-14.554, -1.763, 15.908], [-15.313, -4.255, 15.875], [-11.501, 1.308, 15.964], [-9.169, -5.072, 15.461], [-17.662, -4.817, 15.828], [-13.816, 0.754, 15.829], [-7.531, -1.451, 17.866], [-9.832, -2.006, 17.796], [-10.584, -4.412, 17.74], [-11.338, -6.903, 17.868], [-11.347, -0.102, 17.883], [-12.112, -2.544, 17.839], [-12.873, -5.037, 17.854], [-9.058, 0.481, 17.866], [-13.657, -0.652, 17.857], [-14.414, -3.136, 17.872], [-15.183, -5.582, 17.879], [-15.97, -1.249, 17.817], [-16.727, -3.656, 17.793], [-12.904, 1.815, 17.861], [-6.59, -0.35, 19.822], [-8.891, -0.92, 19.822], [-9.658, -3.386, 19.822], [-10.425, -5.853, 19.822], [-10.425, 0.978, 19.822], [-11.192, -1.489, 19.822], [-11.958, -3.956, 19.822], [-12.725, -6.422, 19.822], [-12.725, 0.409, 19.822], [-13.492, -2.058, 19.822], [-14.259, -4.525, 19.822], [-15.026, -0.16, 19.822], [-15.793, -2.627, 19.822], [-16.56, -5.094, 19.822], [-8.635, -2.374, 21.824], [-10.936, -2.944, 21.824], [-11.703, -5.41, 21.824], [-7.868, 0.092, 21.824], [-12.47, -1.046, 21.824], [-13.236, -3.513, 21.824], [-14.003, -5.98, 21.824], [-10.169, -0.477, 21.824], [-14.77, -1.615, 21.824], [-15.537, -4.082, 21.824], [-11.703, 1.421, 21.824], [-9.402, -4.841, 21.824], [-17.838, -4.651, 21.824], [-14.003, 0.852, 21.824]]}, "structure_relaxed_by_DFT": {"cell_angstrom": [[-7.669, 2.657, 0.0], [-4.601, -7.97, 0.0], [0.0, 0.0, 27.324]], "elements": ["Mg", "Mg", "Mg", "Mg", "Mg", "Mg", "Mg", "Mg", "Mg", "B", "B", "B", "B", "B", "B", "B", "B", "B", "B", "B", "B", "B", "B", "B", "B", "B", "B", "Mg", "Mg", "Mg", "Mg", "Mg", "Mg", "Mg", "Mg", "Mg", "B", "B", "B", "B", "B", "B", "B", "B", "B", "B", "B", "B", "B", "B", "B", "B", "B", "B", "Mg", "Mg", "Mg", "Mg", "Mg", "Mg", "Mg", "Mg", "Mg", "B", "B", "B", "B", "B", "B", "B", "B", "B", "B", "B", "B", "B", "B", "B", "B", "B", "B", "Ni", "Ni", "Ni", "Ni", "Ni", "Ni", "Ni", "Ni", "Ni", "Ni", "Ni", "Ni", "Ni", "Ni", "Ni", "Ni", "Ni", "Ni", "Ni", "Ni", "Ni", "Ni", "Ni", "Ni", "Ni", "Ni", "Ni", "Ni", "Ni", "Ni", "Ni", "Ni", "Ni", "Ni", "Ni", "Ni", "Ni", "Ni", "Ni", "Ni", "Ni", "Ni", "Ni", "Ni", "Ni", "Ni", "Ni", "Ni", "Ni", "Ni", "Ni", "Ni", "Ni", "Ni", "Ni", "Ni"], "positions_angstrom": [[-3.067, -5.312, 5.5], [-6.134, -5.312, 5.5], [-9.202, -5.312, 5.5], [-1.533, -2.655, 5.5], [-4.601, -2.655, 5.5], [-7.668, -2.655, 5.5], [-4.601, -7.968, 5.5], [-3.067, 0.001, 5.5], [-6.134, 0.001, 5.5], [-6.137, -3.54, 7.184], [-9.204, -3.54, 7.184], [-4.603, -6.196, 7.184], [-4.603, -0.883, 7.184], [-7.671, -0.883, 7.184], [-3.069, -3.54, 7.184], [-7.671, -6.196, 7.184], [-6.137, 1.774, 7.184], [-1.536, -0.883, 7.184], [-4.599, -4.428, 7.185], [-7.666, -4.428, 7.185], [-10.734, -4.428, 7.185], [-3.065, -1.772, 7.185], [-6.132, -1.772, 7.185], [-9.2, -1.772, 7.185], [-6.132, -7.085, 7.185], [-4.599, 0.885, 7.185], [-7.666, 0.885, 7.185], [-3.068, -5.313, 8.928], [-6.135, -5.313, 8.928], [-9.202, -5.313, 8.928], [-1.534, -2.656, 8.928], [-4.601, -2.656, 8.928], [-7.669, -2.656, 8.928], [0.0, 0.0, 8.928], [-3.068, 0.0, 8.928], [-6.135, 0.0, 8.928], [-6.136, -3.539, 10.666], [-9.203, -3.537, 10.659], [-4.603, -6.197, 10.665], [-4.6, -0.881, 10.666], [-7.669, -0.879, 10.67], [-3.068, -3.537, 10.662], [-7.666, -6.196, 10.66], [-6.134, 1.774, 10.664], [-1.533, -0.882, 10.67], [-4.606, -4.433, 10.661], [-7.67, -4.432, 10.664], [-10.739, -4.434, 10.659], [-3.071, -1.778, 10.666], [-6.139, -1.777, 10.67], [-9.206, -1.776, 10.665], [-6.136, -7.089, 10.665], [-4.604, 0.879, 10.661], [-7.671, 0.877, 10.67], [-10.745, -2.667, 12.392], [-6.139, -5.314, 12.401], [-9.201, -5.306, 12.391], [-9.211, -0.012, 12.41], [-4.606, -2.662, 12.394], [-7.691, -2.65, 12.405], [-12.254, -5.324, 12.405], [-3.067, 0.001, 12.393], [-6.13, 0.009, 12.409], [-6.12, -3.5, 14.266], [-9.217, -3.504, 14.177], [-4.583, -6.224, 14.149], [-4.654, -0.873, 14.217], [-7.668, -0.966, 14.256], [-3.164, -3.552, 14.123], [-7.653, -6.136, 14.085], [-6.072, 1.723, 14.188], [-1.54, -0.899, 13.992], [-4.623, -4.494, 14.086], [-7.703, -4.406, 14.143], [-10.738, -4.474, 14.176], [-3.018, -1.79, 14.224], [-6.134, -1.76, 13.996], [-9.275, -1.732, 14.186], [-6.164, -7.131, 14.259], [-4.512, 0.892, 14.125], [-7.679, 0.954, 14.261], [-8.434, -2.459, 15.9], [-10.79, -2.985, 15.645], [-11.528, -5.546, 15.898], [-7.68, -0.016, 16.058], [-12.307, -1.086, 15.931], [-13.045, -3.626, 16.02], [-13.808, -6.1, 15.928], [-9.976, -0.532, 15.902], [-14.573, -1.742, 16.004], [-15.322, -4.233, 15.935], [-11.518, 1.318, 16.048], [-9.178, -5.006, 15.637], [-17.654, -4.814, 15.894], [-13.828, 0.753, 15.93], [-7.528, -1.44, 17.973], [-9.823, -1.995, 17.898], [-10.588, -4.41, 17.853], [-11.339, -6.898, 17.96], [-11.347, -0.1, 17.969], [-12.11, -2.53, 17.93], [-12.876, -5.033, 17.958], [-9.063, 0.486, 17.964], [-13.655, -0.65, 17.958], [-14.418, -3.136, 17.97], [-15.181, -5.576, 17.974], [-15.967, -1.242, 17.92], [-16.725, -3.662, 17.89], [-12.9, 1.821, 17.959], [-6.571, -0.353, 19.925], [-8.872, -0.922, 19.925], [-9.639, -3.389, 19.925], [-10.406, -5.856, 19.925], [-10.406, 0.975, 19.925], [-11.173, -1.492, 19.925], [-11.939, -3.959, 19.925], [-12.706, -6.425, 19.925], [-12.706, 0.406, 19.925], [-13.473, -2.061, 19.925], [-14.24, -4.528, 19.925], [-15.007, -0.164, 19.925], [-15.774, -2.63, 19.925], [-16.541, -5.097, 19.925], [-8.616, -2.377, 21.926], [-10.917, -2.946, 21.926], [-11.684, -5.413, 21.926], [-7.849, 0.09, 21.926], [-12.451, -1.049, 21.926], [-13.218, -3.516, 21.926], [-13.984, -5.983, 21.926], [-10.15, -0.48, 21.926], [-14.751, -1.618, 21.926], [-15.518, -4.085, 21.926], [-11.684, 1.418, 21.926], [-9.383, -4.844, 21.926], [-17.819, -4.654, 21.926], [-13.984, 0.848, 21.926]]}, "work_of_adhesion_is_capped": "The calculated work to part is larger than the metal's own work of cohesion, so the work of adhesion is the latter. The work to part is the interface's, and a margin of under about 0.1 J/m² doesn't settle which would break first.", "notes_on_the_results": {"warnings": ["The ceramic itself would cleave for less than the work of adhesion, at 4.62 J/m².", "By PET-MAD's energies of known phases, these two would react, by 0.36 eV an atom. This is their contact before any new phase has grown."]}, "run_times": ["search of a film's placings with PET-MAD (137 atoms): 104 s on 16 vCPUs (AMD EPYC).", "r²SCAN+rVV10 relaxation of a slab (137 atoms): 603 s on 60 vCPUs (AMD EPYC).", "r²SCAN+rVV10 relaxation of a slab, 4 runs (56 to 81 atoms): 60 to 934 s each on 16 vCPUs (AMD EPYC, Intel Xeon)."]}